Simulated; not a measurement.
{"formula": "La12RuIr6", "space_group": "R-3", "property": "electric field gradients and quadrupole couplings", "method": {"name": "r²SCAN", "program": "dft", "known_error": "These runs use's own PAW data, which differ from the ground state's."}, "notes": ["The gradients are for atoms at rest. Vzz is the tensor's principal value of largest size. A coupling is the size of eQVzz/h, for the isotope's tabulated quadrupole moment Q (Stone, IAEA, INDC(NDS)-0833, 2021). A site's number counts its element's sites in the structure's order.", "Spin–orbit coupling is left out, which can move the gradients at and beside Ir. In our tests it moved some heavy elements' by next to nothing, and Bi's in Bi₂Se₃ by over half."], "caution": "Some of these results are doubtful; see the notes after them.", "values": {"sites": {"La1": {"Vzz_1e21_V_per_m2": -4.38, "asymmetry": 0.3, "isotope": "139La", "quadrupole_coupling_size_MHz": 21.8, "highest_NQR_line_MHz": 4.64}, "La2": {"Vzz_1e21_V_per_m2": -4.73, "asymmetry": 0.88, "isotope": "139La", "quadrupole_coupling_size_MHz": 23.6, "highest_NQR_line_MHz": 4.63}, "Ru": {"Vzz_1e21_V_per_m2": -5.86, "asymmetry": 0.0, "isotope": "101Ru", "quadrupole_coupling_size_MHz": 65.2, "highest_NQR_line_MHz": 19.6}, "Ir": {"Vzz_1e21_V_per_m2": -22.2, "asymmetry": 0.71, "Vzz_axis": "at 86° to its shortest bond (to La)", "isotope": "191Ir", "quadrupole_coupling_size_MHz": 438, "highest_NQR_line_MHz": 237}}}, "structure": {"cell": {"a": 12.803, "c": 12.198}, "sites": [["La", "18f", 0.022, 0.215, 0.3931], ["La", "18f", 0.0362, 0.2036, 0.8836], ["Ru", "3a", 0, 0, 0], ["Ir", "18f", 0.0451, 0.2637, 0.6494]], "relaxed_in": "r²SCAN", "starting_structure": "a calculated one from the Alexandria database"}, "ground_state": {"method": "r²SCAN", "program": "dft", "energy_above_hull_meV_per_atom": 0, "magnetic_order": "none"}, "notes_on_the_results": {"notes": ["By Löwdin's projections in the DFT code, Ir's d orbitals hold 8.13 electrons, and dxy + dx²−y² − (dxz + dyz)/2 − dz² is −0.03, with z along the axis of Vzz. These counts move charge from anions to cations, so they compare only between sites with like neighbours, and to about 0.03 electron. A positive imbalance makes Vzz more positive, but uneven p orbitals, which aren't counted, often outweigh it.", "The gradient at Ir is less sure than the known error says.", "At La1, La2 and Ru, a coarser mesh of k-points may change the gradient by up to a quarter, or by 0.04 × 10²¹ V/m² where it is small.", "Where the asymmetry is near 1, Vzz's sign and axis say little."]}, "run_times": {"this_property": ["r²SCAN single point with electric field gradients (19 atoms, 325 k-points): 2.5 min on 16 vCPUs (Intel Xeon).", "r²SCAN single point with electric field gradients on a coarser k-mesh as a check (19 atoms, 160 k-points): 49 s on 4 vCPUs (Intel Xeon).", "r²SCAN single point (19 atoms, 160 k-points): 23 s on 16 vCPUs (AMD EPYC).", "Together these used 49 vCPU-minutes."]}}